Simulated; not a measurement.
{"formula": "K3AcU2O9", "space_group": "P-3m1", "property": "orbital make-up of the electronic states", "method": {"name": "r²SCAN, with Löwdin's projections of the states", "program": "our DFT code", "known_error": "In our tests on 61 crystals, our DFT code and VASP agreed within 0.05 eV on a centre and 1 point on a share nine times in ten, but another choice of orbitals often changes a share by 10 to 60% of itself, and typically moves a centre by 0.1 eV, or by 0.3 for an early metal's d and 0.7 for a metal's p."}, "notes": ["Our DFT code projects the states on free atoms' orbitals, made orthogonal by Löwdin's method, and our own script averages over energy, so counts and shares are approximate.", "A shell's centre is the mean energy of the middle 80% of its filled states, over all its element's atoms, and its marks are the means around their 10% and 90% points. Its count includes its share of the bonds, so a formally empty shell has one too.", "What a shell has below the lowest energy that is counted, as in the 2s bands of N, O and F, is left out, so its count can be short.", "Energies are from the valence-band top, and states are counted down to −12 eV, or −17 for K 3p. A shell may have gaps between its marks, so its centre is a mean and needn't be a level. Weight in a distant band can pull a mark far out, and the centre too.", "In reality the 5f states of U are much changed by spin–orbit coupling and by correlation, which are left out, so their figures are only a rough guide.", "The shares of the highest filled and the lowest empty state are means over any states that are degenerate with them. Those within 0.3 eV can differ, since a flatter band nearby can outweigh that state.", "The rest of the states lies in shells that aren't named, such as most elements' outer s, or in no orbital, as between the atoms. Most metals' empty p shells aren't projected on, so their neighbours' counts and shares take in part of that weight.", "The d shells of Ac and U are wide enough to take in part of the neighbours' states, so their weight in the filled states can be too high.", "The f shell of Ac is empty in the free atom, so its count is mixed in from other states, and its weight in the filled states depends much on the projection.", "The remaining notes are on the crystal's structure and ground state.", "Where empty 5f levels set the gap, that in r²SCAN can be far narrower than a hybrid functional's, and we haven't tested it against measurement.", "With spin–orbit coupling a gap in r²SCAN is usually too narrow, so it needn't be nearer the real one than the gap without."], "structure": {"cell": {"a": 6.226, "c": 7.733}, "sites": [["K", "1a", 0, 0, 0], ["K", "2d", "1/3", "2/3", 0.3231], ["Ac", "1b", 0, 0, 0.5], ["U", "2d", "1/3", "2/3", 0.8431], ["O", "3e", 0.5, 0, 0], ["O", "6i", 0.1802, 0.8198, 0.6932]], "relaxed_in": "r²SCAN", "starting_structure": "a calculated one from the Alexandria database"}, "values": {"filled_shells": {"K 3p": {"electrons_per_atom": 6.0, "centre_eV": -12.43, "lower_mark_eV": -12.6, "upper_mark_eV": -12.2}, "Ac 6d": {"electrons_per_atom": 1.1, "centre_eV": -2.34, "lower_mark_eV": -3.7, "upper_mark_eV": -0.8}, "Ac 5f": {"electrons_per_atom": 0.5, "centre_eV": -1.71, "lower_mark_eV": -4.1, "upper_mark_eV": -0.4}, "U 6d": {"electrons_per_atom": 1.7, "centre_eV": -3.06, "lower_mark_eV": -3.8, "upper_mark_eV": -2.2}, "U 5f": {"electrons_per_atom": 2.5, "centre_eV": -1.89, "lower_mark_eV": -2.8, "upper_mark_eV": -0.6}, "O 2p": {"electrons_per_atom": 4.6, "centre_eV": -1.91, "lower_mark_eV": -3.4, "upper_mark_eV": -0.5}}, "shares_within_0.3_eV_of_the_valence_band_top_percent": {"O 2p": 76, "U 5f": 11, "Ac 6d": 1, "Ac 5f": 1, "U 6d": 1, "the rest": 10}, "shares_within_0.3_eV_of_the_conduction_band_bottom_percent": {"U 5f": 100}, "shares_of_the_highest_filled_state_percent": {"O 2p": 78, "U 5f": 10, "the rest": 12}, "shares_of_the_lowest_empty_state_percent": {"U 5f": 99}}, "ground_state": {"method": "r²SCAN", "program": "our DFT code", "energy_above_hull_meV_per_atom": 36, "magnetic_order": "none"}, "notes_on_the_results": {"notes": ["The highest energy at which K 3p holds most of the states is −12.12 eV, and the next band begins 0.50 eV above that."]}, "run_times": {"this_property": ["Our DFT code, r²SCAN single point with density of states (15 atoms, 100 k-points, 847-point k-mesh for the density of states): 26 s on 16 vCPUs (Intel Xeon)."]}}